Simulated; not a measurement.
{"formula": "GaAlO3", "space_group": "C2/m", "property": "point defect", "of": {"defect": "Cr on Ga's site"}, "method": {"name": "HSE06 supercell at one k-point, with the atoms relaxed from where r²SCAN left them after a search in PBEsol, and corrected for its size, with r²SCAN's changes of energy in a larger supercell of 190 atoms", "program": "VASP 6.6.1, with our DFT code for the band gap and the permittivities, and pydefect 0.10.1 for the correction", "known_error": "Twelve levels of V to Ni in five semiconductors, none an oxide or halide, lay 0.2 eV too near the valence band on average and up to 0.75; those tests had no larger supercell and no relaxation in the hybrid."}, "notes": ["Charges from +3 to −1 were calculated, in a supercell of 100 atoms whose images lie 10.3 Å apart. There, at one mean-value k-point, away from Γ, VASP relaxed 32 defect structures with PBEsol, and then, with r²SCAN, the best at each charge that the defect held. A relaxation stops, often at its first step in the second functional, once it is predicted to gain under 4 meV more in the first or 8 meV in the second, and that gain is counted. One that runs out of steps may have up to 50 meV left. The size correction (after Kumagai and Oba) uses a static permittivity of 8.4 to 11.1 by axis.", "Only the nearest neighbours are listed, so longer bonds may be left out.", "The remaining notes are on the crystal's structure and ground state.", "The gap in r²SCAN is typically 20 to 30% too narrow, by our tests."], "caution": "Some of these results are doubtful; see the notes after them.", "structure": {"cell": {"a": 12.003, "b": 2.954, "c": 5.724, "beta": 104.26}, "sites": [["Ga", "4i", 0.0915, 0, 0.2969], ["Al", "4i", 0.3399, 0, 0.1816], ["O", "4i", 0.1651, 0, 0.6174], ["O", "4i", 0.1751, 0, 0.0611], ["O", "4i", 0.4988, 0, 0.2409]], "relaxed_in": "r²SCAN", "starting_structure": "an ordered model of a disordered alloy, made by putting other elements into a structure from the Materials Project or the Crystallography Open Database and relaxing it with the learned potential PET-OMat"}, "values": {"host_band_gap_eV": 5.19, "stable_charges": [2, 1, 0, -1], "transition_levels": [{"charges": "+2/+1", "above_valence_band_eV": 0.5, "below_conduction_band_eV": 4.69}, {"charges": "+1/0", "above_valence_band_eV": 2.44, "below_conduction_band_eV": 2.75}, {"charges": "0/-1", "above_valence_band_eV": 4.29, "below_conduction_band_eV": 0.89}], "capture_of_a_carrier": {"charge_before": 1, "captures": "electron", "zero_phonon_line_eV": 2.75, "relaxation_energy_eV": 1.54, "mean_phonon_energy_meV": 94, "huang_rhys_factor": 16.3, "classical_barrier_to_nonradiative_capture_eV": 0.24, "emission_peak_if_radiative_eV": 1.21, "emission_width_at_300_K_eV": 0.92}}, "ground_state": {"method": "r²SCAN", "program": "our DFT code", "energy_above_hull_meV_per_atom": 2, "magnetic_order": "none"}, "notes_on_the_results": {"notes": ["VASP then relaxed the perfect cell and five of the defect's structures in HSE06, on the same lattice. The perfect cell's atoms moved by up to 0.01 Å, which gained 0.04 eV, and the defect's structures were given the same moves beforehand. The valence-band top is the perfect cell's highest level, moved by r²SCAN's step from its k-point to the true top. The gap of 5.19 eV is HSE06's by our DFT code on r²SCAN's structure, plus the 0.05 eV by which relaxing widened it at the cell's k-point.", "With r²SCAN, VASP also relaxed the states that are stable or nearly so in a larger supercell, of 190 atoms whose images lie 13.1 Å apart, and corrected them likewise. That changed their energies by −0.07 eV at +3, −0.02 eV at +2, −0.01 eV at +1, −0.02 eV at 0 and −0.04 eV at −1. HSE06 wasn't run in that cell, and its energies at those charges are given the same changes.", "As the Fermi level rises through the gap, the defect's charge goes from +2 to +1, then 0, then −1. (+2/+1) lies 0.50 eV above the valence-band top and 4.69 eV below the conduction-band bottom. (+1/0) lies 2.44 eV above the valence-band top and 2.75 eV below the conduction-band bottom. (0/−1) lies 4.29 eV above the valence-band top and 0.89 eV below the conduction-band bottom.", "Counting from the valence-band top, the study from r²SCAN's energies, in HSE06's gap of 5.14 eV on r²SCAN's structure, has (+3/+2) at 0.17 eV; (+2/+1) at 1.00 eV; (+1/0) at 2.84 eV; (0/−1) at 4.60 eV.", "At a charge of +2, with one unpaired electron and 90% of the atoms' spin on one Cr, it has 4 O at 1.67 to 1.71 Å, where Ga had 4 O at 1.82 to 1.87 Å. At a charge of +1, with two unpaired electrons and 96% of the atoms' spin on one Cr, it has 4 O at 1.74 to 1.80 Å, where Ga had 4 O at 1.82 to 1.87 Å. At a charge of 0, with three unpaired electrons and 96% of the atoms' spin on one Cr, it has 4 O at 1.83 to 1.90 Å, where Ga had 4 O at 1.82 to 1.87 Å. At a charge of −1, with four unpaired electrons and 97% of the atoms' spin on one Cr, it has 4 O at 1.89 to 2.07 Å, where Ga had 4 O at 1.82 to 1.87 Å, and lies 0.3 Å off the site.", "The defect's own relaxation in HSE06 gained 0.07 eV at +3, 0.03 eV at +2, 0.02 eV at +1, 0.01 eV at 0 and 0.04 eV at −1.", "At a charge of +1 the defect can capture an electron from the conduction-band bottom, which frees 2.75 eV. The atoms then move, by 2.0 amu^½ Å in mass-weighted distance, and give 1.54 eV to phonons, so the emission peaks at 1.21 eV. Of that relaxation, 0.39 eV is the correction for the cell's size, mostly for the ions' polarisation beyond it. The motion and its forces are only those within the cell. By the forces that set off that motion, the phonons' mean energy is 94 meV, and so the Huang–Rhys factor is 16. That makes the band 0.90 eV wide at half its height in the cold, and 0.92 eV at 300 K. The two states' parabolas cross 0.24 eV up, which is the classical barrier to capture without light. Any error in HSE06's gap passes into these energies. Stiff modes rule the phonons' mean energy, so the Huang–Rhys factor is a lower bound. This isn't the light of a transition within Cr's own d or f shells, which wasn't calculated. In our one test, HSE06 put the emission of C in GaN 0.6 eV too low.", "At a charge of +1 and −1 at least one starting structure didn't settle, or rearranged the whole cell, and is left out. Where Cr has a partly filled d or f shell, its levels are less sure, since its starting structures and spins come from semilocal functionals, and a hybrid too can misplace such a shell.", "HSE06 often makes so wide a gap too narrow, by a few tenths of an eV or, in the widest, by over 2 eV, so levels may lie further from one edge or both than is given, and one just inside the true gap may be missed."]}, "run_times": {"this_property": ["Our DFT code, r²SCAN single point (10 atoms, 96 k-points): 6 s on 4 vCPUs (AMD EPYC).", "Our DFT code, HSE06 single point with band energies (10 atoms, 80 k-points, bands at 3 k-points): 32 s on 16 vCPUs (AMD EPYC).", "Our DFT code, r²SCAN single point with band energies (10 atoms, 200 k-points, bands at 4 k-points): 9 s on 4 vCPUs (AMD EPYC).", "Our DFT code, r²SCAN DFPT Γ-point phonons, permittivity and Born charges with their ground state (10 atoms, 96 k-points, further k-points of its own for the field's response): 14 s on 16 vCPUs (AMD EPYC).", "pydefect, finite-size charge corrections, 39 runs: 2 to 4 s each on 4 vCPUs, summing to 94 s.", "Its runs, timed or not, include those on the perfect crystal, and the semilocal search for the defect's structures."]}}